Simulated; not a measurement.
{"formula": "U2As", "space_group": "P2_1/m", "property": "orbital make-up of the electronic states", "method": {"name": "r²SCAN, with Löwdin's projections of the states", "program": "our DFT code", "known_error": "In our tests on 61 crystals, our DFT code and VASP agreed within 0.05 eV on a centre and 1 point on a share nine times in ten, but another choice of orbitals often changes a share by 10 to 60% of itself, and typically moves a centre by 0.1 eV, or by 0.3 for an early metal's d and 0.7 for a metal's p."}, "notes": ["Our DFT code projects the states on free atoms' orbitals, made orthogonal by Löwdin's method, and our own script averages over energy, so counts and shares are approximate.", "A shell's centre is the mean energy of the middle 80% of its filled states, over all its element's atoms, and its marks are the means around their 10% and 90% points. Its count includes its share of the bonds, so a formally empty shell has one too.", "Energies are from the Fermi level, and states are counted down to −12 eV, or −17 for U 6d, As 4s and As 4p. A shell may have gaps between its marks, so its centre is a mean and needn't be a level. Weight in a distant band can pull a mark far out, and the centre too.", "In reality the 5f states of U are much changed by spin–orbit coupling and by correlation, which are left out, so their figures are only a rough guide.", "Densities of states are of both spins, and are converged to about 5%, except beside narrow peaks and in dips. Those at the Fermi level are averaged over about 0.1 eV, so beside a steep edge they take in its tail.", "The rest of the states lies in shells that aren't named, such as most elements' outer s, or in no orbital, as between the atoms. Most metals' empty p shells aren't projected on, so their neighbours' counts and shares take in part of that weight.", "The d shell of U is wide enough to take in part of the neighbours' states, so its weight in the filled states and at the Fermi level can be too high.", "The remaining notes are on the crystal's structure and ground state.", "A partly filled 5f shell has several states in r²SCAN, and a calculation can end in one that is up to 0.1 eV per atom above the lowest, with another gap and another ranking of the magnetic orders. In our tests, r²SCAN's volumes for metals with moments on uranium ran from 4% too small to 7% too large.", "DFT can miss strong correlation in the 5f bands of uranium, so the real states at the Fermi level may be quite different.", "r²SCAN can give a metal moments that are too large, or that the real one lacks, and can choose the wrong order."], "caution": "The crystal's structure or ground state is in some doubt; see the notes after the results.", "values": {"filled_shells": {"U 6d": {"electrons_per_atom": 2.6, "centre_eV": null, "lower_mark_eV": null, "upper_mark_eV": -0.7}, "U 5f": {"electrons_per_atom": 3.1, "centre_eV": -0.87, "lower_mark_eV": -2.5, "upper_mark_eV": -0.2}, "As 4s": {"electrons_per_atom": 1.3, "centre_eV": -11.19, "lower_mark_eV": -11.5, "upper_mark_eV": -10.0}, "As 4p": {"electrons_per_atom": 3.2, "centre_eV": -3.5, "lower_mark_eV": -4.6, "upper_mark_eV": -1.9}}, "states_at_the_fermi_level_per_eV_per_atom": 1.04, "mean_states_per_eV_per_atom_in_ranges_from_the_fermi_level": {"−1.5 to 0 eV": 1.53, "−0.3 to 0 eV": 1.08, "0 to 0.3 eV": 1.41, "0 to 1.5 eV": 2.06}, "shares_at_the_fermi_level_percent": {"U 5f": 80, "U 6d": 15, "As 4p": 2, "the rest": 3}, "states_at_the_fermi_level_per_eV_per_atom_of_its_element": {"U 6d": 0.23, "U 5f": 1.25, "As 4s": 0.007, "As 4p": 0.058}}, "structure": {"cell": {"a": 3.858, "b": 4.47, "c": 7.669, "beta": 96.75}, "sites": [["U", "2e", 0.1365, 0.25, 0.4656], ["U", "2e", 0.7889, 0.25, 0.1623], ["As", "2e", 0.6866, 0.25, 0.7758]], "relaxed_in": "r²SCAN", "starting_structure": "a calculated one from the Alexandria database"}, "ground_state": {"method": "r²SCAN", "program": "our DFT code", "energy_above_hull_meV_per_atom": 135, "magnetic_order": "ferromagnetic"}, "notes_on_the_results": {"notes": ["Part of U 6d lies far down, among the s bands, which pull its lower mark down to −7.8 eV, and can pull its centre too, which comes out at −2.78 eV, so neither is given as a value.", "Within 1.5 eV of the Fermi level the density of states, per eV and atom and averaged over about 0.1 eV, is highest (2.89) at +1.35 eV. Within 1.5 eV of the Fermi level it is lowest (0.67) at the lower end of that range.", "The remaining notes are on the crystal's structure and ground state.", "The ground state's moments on uranium are the spins alone, without the orbital moments that spin–orbit coupling brings. The real moments on uranium, and their order, may be quite different, and in many such metals they vanish."]}, "run_times": {"this_property": ["Our DFT code, r²SCAN single point with density of states (6 atoms, 360 k-points, 2,295-point k-mesh for the density of states, spin-polarised): 1.8 min on 16 vCPUs (Intel Xeon)."]}}